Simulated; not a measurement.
{"molecule": "Si(SiMe3)Cl2", "what": "The cross section and rate for the ionisation of dichloro(trimethylsilyl)silicon by electrons, with its polarisability, in the gas", "formula": "C3H9Cl2Si2", "ligands": {"SiMe3": "trimethylsilyl"}, "about": "Each species is calculated as one molecule in vacuum, in its lowest form found. Molecules are chosen to fill series, and some have never been made.", "series": ["The ions of M(SiMe3)Cl2, in the gas", "The ions of SiCl2X, in the gas", "The ions of Si(SiMe3)X2, in the gas"], "method": {"structure": "The lowest form found of the neutral, a doublet, from starts that the learned potential OrbMol-v2 proposed. It was relaxed in ωB97X-D3(BJ), in PySCF.", "cross_section": "The binary-encounter-Bethe (BEB) model of Kim and Rudd (Phys. Rev. A 50, 3954), a formula with no fitted constant, on the binding and kinetic energies of Hartree–Fock orbitals from PySCF 2.15.1. Those are in def2-TZVP. The level with the largest share (94%) of the orbital that ωB97X-D3(BJ)'s ion lacks is moved to ωB97M-V's vertical ionisation energy, as is any that lies above that, and the others keep Hartree–Fock's energies, which are often too deep. The rates depend strongly on those levels, so they're rougher than the peak. It's the total over all the ions that a collision gives, but leaves out excitation followed by autoionisation. Orbitals of like energies are listed together. Atoms beyond Ne have that basis uncontracted, and SBKJC core potentials, after Huo and Kim (Chem. Phys. Lett. 319, 576). Ionisation from those cores is left out.", "on_G₀W₀'s_levels": "The same sum, on ωB97X-D3(BJ)'s orbitals in that basis, with their binding energies from PySCF's G₀W₀ (density-fitted, by analytic continuation), and with no level moved. Each estimates a band of the photoelectron spectrum, without spin–orbit coupling, though beyond about 20 eV a real band often breaks up into satellites. Levels that DFT puts deeper than 40 eV only keep DFT's energies, and are marked so. A level's make-up is Löwdin's, in the free atoms' orbitals. Each spin has levels of its own, which only roughly stand for the ion's multiplets.", "dipole_and_polarisability": "ωB97M-V without its VV10 term, in PySCF, with all electrons in x2c-TZVPPall and diffuse functions. The polarisability is the electronic part alone, from the dipole in small static fields."}, "checks_against_measurements": ["On 13 measured peak cross sections of main-group molecules (etchants, CO2 and halides of Si, Ga, Ge and Sn), BEB on Hartree–Fock's levels is off by a mean of 1.54 Å² (20.6%), and it misses the limits that were set beforehand (20% in values, 50% in their differences, and 85% of those with the right sign). Its mean signed error is -9.8%, and its largest is 3.71 Å². Its differences between related molecules are 38% off, and 10 of the 11 that are clearly not zero have the right sign. On those 13, BEB on G₀W₀'s levels is off by 22.7%, and misses the limits too. On 7 more (alcohols, oxides of nitrogen and C2H2), which are too few to judge, the two are off by 12.5% and 20.6%, or 16.1% and 19.5% with a rough value for SiMe4.", "The rates, and the cross sections away from the peak, aren't checked.", "On 240 measured photoelectron bands up to 20 eV, of 50 small closed-shell molecules with no metal (matched in order), G₀W₀ is off by a mean of 0.24 eV (1.6%) and at most 1.0 eV, which passes the limit of 3% that was set beforehand. On 58 measured first bands of closed shells, many with heavy atoms, G₀W₀ is off by a mean of 0.15 eV (1.3%) and at most 0.5 eV, which passes the limit of 3% that was set beforehand. Radicals' aren't checked.", "On 16 measured polarisabilities (of hydrides, halides, three metallocenes and OsO4), ωB97M-V is off by a mean of 0.31 Å³ (3.6%), which passes the limit of 6% that was set beforehand, as do its trends. It had no case like this one, so this counts as unchecked."], "vertical_ionisation_energy_eV": {"ωB97M-V": 7.53, "PBE0-D3(BJ)": 7.69, "r²SCAN-D4": 7.65, "B2GP-PLYP-D3(BJ)": 7.64, "CCSD(T)": 7.67}, "Hartree–Fock_orbitals_[binding_eV,kinetic_eV,electrons]": [[8.8, 18.8, 1, "moved to the ionisation energy"], [10.7, 21.3, 1], [11.4, 22.0, 1], [12.2, 26.8, 6], [12.5, 23.3, 1], [12.9, 23.4, 1], [13.2, 21.4, 1], [13.7, 20.9, 3], [14.6, 23.3, 2], [14.8, 26.4, 2], [15.1, 25.2, 4], [15.7, 23.4, 6], [16.7, 20.1, 1], [17.1, 19.4, 1], [18.6, 15.3, 1], [19.4, 14.2, 1], [25.5, 33.0, 4], [26.7, 28.0, 2], [29.4, 14.8, 2], [30.2, 13.1, 2], [305.2, 435.9, 6]], "BEB_cross_section_Å²": {"8 eV": 0.0823, "10 eV": 0.443, "12 eV": 0.878, "15 eV": 2.81, "20 eV": 7.86, "30 eV": 14.8, "50 eV": 20.1, "70 eV": 21.0, "100 eV": 20.0, "200 eV": 15.4, "500 eV": 8.78, "1000 eV": 5.25}, "its_peak": {"eV": 68, "Å²": 21.0}, "BEB_rate_coefficient_for_Maxwellian_electrons_m³_per_s": {"kT = 2 eV": {"value": 6.6e-16, "with_the_methods'_highest_and_lowest_ionisation_energies": [6.2e-16, 6.6e-16]}, "kT = 3 eV": {"value": 4.6e-15, "with_the_methods'_highest_and_lowest_ionisation_energies": [4.4e-15, 4.6e-15]}, "kT = 5 eV": {"value": 2.9e-14, "with_the_methods'_highest_and_lowest_ionisation_energies": [2.8e-14, 2.9e-14]}, "kT = 10 eV": {"value": 1.5e-13, "with_the_methods'_highest_and_lowest_ionisation_energies": [1.5e-13, 1.5e-13]}}, "on_G₀W₀'s_levels": {"G₀W₀_levels_[binding_eV,kinetic_eV,electrons,make-up]": [[8.0, 18.8, 1, "58% Si 3p, 22% Cl 3p"], [10.2, 22.0, 1, "37% Cl 3p, 31% Si 3p"], [10.7, 22.6, 1, "45% Cl 3p, 25% Si 3p"], [11.4, 28.0, 3, "58% C 2p"], [11.5, 26.5, 3, "57% Cl 3p, 29% C 2p"], [11.7, 23.8, 1, "89% Cl 3p"], [12.0, 23.7, 1, "95% Cl 3p"], [12.4, 21.4, 1, "79% Cl 3p"], [12.8, 21.1, 3, "74% Cl 3p"], [13.8, 23.7, 2, "65% Cl 3p"], [13.9, 27.2, 2, "57% C 2p, 38% H 1s"], [14.3, 25.4, 4, "54% C 2p, 34% H 1s"], [14.8, 23.5, 6, "55% C 2p, 31% H 1s"], [15.6, 20.0, 2, "36% C 2p, 24% Cl 3p"], [17.1, 14.9, 2, "38% Si 3s, 22% Cl 3p"], [22.4, 33.9, 4, "52% C 2s, 37% H 1s"], [23.3, 27.9, 2, "48% C 2s, 32% H 1s"], [24.8, 15.0, 2, "86% Cl 3s"], [25.5, 13.0, 2, "78% Cl 3s"], [279.3, 435.5, 6, "99% C 1s", "DFT's"]], "BEB_cross_section_Å²": {"10 eV": 0.308, "12 eV": 0.999, "15 eV": 3.72, "20 eV": 9.6, "30 eV": 17.3, "50 eV": 22.8, "70 eV": 23.5, "100 eV": 22.2, "200 eV": 16.9, "500 eV": 9.57, "1000 eV": 5.71}, "its_peak": {"eV": 66, "Å²": 23.5}, "BEB_rate_coefficient_for_Maxwellian_electrons_m³_per_s": {"kT = 2 eV": 7e-16, "kT = 3 eV": 5.4e-15, "kT = 5 eV": 3.4e-14, "kT = 10 eV": 1.7e-13}, "agreement": "Its first level, at 8.02 eV, is 6% above ωB97M-V's vertical ionisation energy. Its peak is 12% above that on Hartree–Fock's levels, and its rate at kT = 3 eV is 17% above theirs."}, "in_ωB97M-V": {"dipole_moment_D": 3.01, "mean_polarisability_Å³": 18.5}, "atoms_in_ωB97X-D3(BJ)_Å": "Si 0.000 0.000 0.000; C 1.064 0.337 -3.223; Si 1.774 -0.028 -1.533; C 2.561 -1.721 -1.451; C 2.961 1.308 -0.985; H 0.352 -0.443 -3.535; H 1.868 0.387 -3.976; H 0.536 1.303 -3.224; H 1.853 -2.507 -1.758; H 2.899 -1.946 -0.427; H 3.437 -1.771 -2.118; H 2.469 2.293 -0.985; H 3.329 1.110 0.034; H 3.830 1.356 -1.662; Cl -0.819 1.901 -0.016; Cl 0.793 -0.303 1.887", "run_times": ["ωB97X-D3(BJ) relaxations of a neutral species, with its vibrations, and its single points in four functionals and with spin–orbit coupling, and its ions at that structure, its Hartree–Fock orbitals and its dipole in small fields, in PySCF (16 atoms): 1,206 s on 8 vCPUs (AMD EPYC).", "ωB97X-D3(BJ) single points of a neutral and its cation, with the neutral's Hartree–Fock orbitals and G0W0 levels, in PySCF (16 atoms): 193 s on 8 vCPUs (Intel Xeon)."]}